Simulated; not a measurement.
{"formula": "Cs2MoBr5Cl", "space_group": "Fmm2", "property": "effective masses", "method": {"name": "r²SCAN+U+rVV10 without spin–orbit coupling or phonons, as the bare bands' conductivity masses, averaged over each edge's carriers at 300 K", "program": "The DFT code and BoltzTraP2 26.3.1", "known_error": "We have no test on magnets, whose masses depend strongly on the functional and the U."}, "notes": ["A carrier's mass is the harmonic mean over directions.", "The distance to the next band is the least at one k-point, among the states within 0.1 eV of the edge.", "The moments are held in their order, which a real crystal may have lost at 300 K. Another order, even of nearly the same energy, can halve or double a heavy mass.", "Values are capped at 50 mₑ. A heavier mass is only rough, and the interpolation's noise can make it far too light.", "These masses can depend strongly on the U, and with the same U two codes differed by a quarter in one of our tests. Real carriers in such a crystal may hop as small polarons, which are left out.", "The remaining notes are on the crystal's structure and ground state.", "r²SCAN+U+rVV10 can choose the wrong magnetic order, or give one to a crystal that really has none.", "With a U, an order of the d orbitals can distort a crystal far more than it really does."], "caution": "The crystal's structure or ground state is in some doubt; see the notes after the results.", "values": {"electron_mass_mₑ": 1.9, "electron_masses_by_direction_mₑ": {"along a": 1.3, "along c": 1.3, "along b": "over 50"}, "electron_density_of_states_mass_mₑ": 2.7, "effective_density_of_conduction_states_at_300_K_per_cm3": 1.1e+20, "distance_to_the_next_conduction_band_of_its_spin_eV": 1.25, "hole_mass_mₑ": 2.9, "hole_masses_by_direction_mₑ": {"along b": 1.8, "along a": 2.6, "along c": 12}, "hole_density_of_states_mass_mₑ": 4.5, "effective_density_of_valence_states_at_300_K_per_cm3": 2.4e+20, "distance_to_the_next_valence_band_of_its_spin_eV": 0.01}, "structure": {"cell": {"a": 10.438, "b": 10.919, "c": 10.472}, "sites": [["Cs", "8b", 0.25, 0.25, 0], ["Mo", "4a", 0, 0, 0.2486], ["Br", "4a", 0, 0, 0.4918], ["Br", "8c", 0, 0.2378, 0.2494], ["Br", "8d", 0.2439, 0, 0.2508], ["Cl", "4a", 0, 0, 0.021]], "relaxed_in": "r²SCAN+U+rVV10 (U = 2.7 eV on Mo)", "starting_structure": "a calculated one from the Alexandria database"}, "ground_state": {"method": "r²SCAN+U+rVV10", "program": "dft", "energy_above_hull_meV_per_atom": 2, "magnetic_order": "antiferromagnetic"}, "notes_on_the_results": {"notes": ["Electrons: 1.28 mₑ along a, 1.29 along c and 2100 along b, with a harmonic mean of 1.92. Their density-of-states mass, with all bands and valleys, is 2.65 mₑ. At the edge's own wavevector, the next band of its spin lies 1.27 eV higher. Among the states within 0.1 eV of the edge, that vertical distance falls to about 1.25 eV.", "The magnetic cell is twice as large as the crystal's primitive cell. That folds the bands, so the next band can be the same one, brought from another wavevector.", "The remaining notes are on the crystal's structure and ground state.", "The crystal's relaxation began in space group I4mm with 9 atoms in the primitive cell, and didn't keep that symmetry.", "The gap in r²SCAN+U+rVV10 may be too narrow, but a U on Mo or W can also open a gap in a crystal that is really a metal."]}, "run_times": {"this_property": ["r²SCAN+U+rVV10 single point with band energies, 5 runs (18 atoms, 64 k-points, spin-polarised): from 1.8 min (bands at 50 k-points) to 4.5 min (bands at 276 k-points) on 16 vCPUs (Intel Xeon), summing to 14 min.", "BoltzTraP2, band interpolation and Boltzmann transport (18 atoms, 20 bands, 586 irreducible k-points): 8 s on 4 vCPUs (AMD EPYC).", "Together these used 3.8 vCPU-hours."]}}